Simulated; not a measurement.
{"formula": "Sr6PdCu", "space_group": "R-3", "property": "magnetic moments under pressure", "method": {"name": "r²SCAN, from cells of slightly less and more volume with the shape and atoms relaxed, at 0 K", "program": "dft", "known_error": "In our tests of r²SCAN on three strongly magnetic metals, the net moment's fall with pressure was within 12% of the measured one in two of them, but three times too small in YFe₂, and in 29 crystals whose d ln m/d ln V was 1 or more, another meta-GGA found no magnetic order in half, and typically differed by a factor of two in the rest."}, "caution": "The crystal's structure or ground state is in some doubt; see the notes after the results.", "values": {"log_moment_slope_with_log_volume": -0.17, "hydrostatic_bulk_modulus_GPa": 16.9}, "structure": {"cell": {"a": 7.519, "c": 21.668}, "sites": [["Sr", "18f", 0.003, 0.3429, 0.749], ["Pd", "3a", 0, 0, 0], ["Cu", "3b", 0, 0, 0.5]], "relaxed_in": "r²SCAN", "starting_structure": "a calculated one from the Alexandria database"}, "ground_state": {"method": "r²SCAN", "program": "dft", "energy_above_hull_meV_per_atom": 38, "magnetic_order": "ferromagnetic", "kind_of_order_is_decided_in_this_method": false}, "notes_on_the_results": {"notes": ["With 2% less and more volume (steps of 0.02 in ln V), and the shape and atoms relaxed, in the same magnetic order, the pressure changes by +0.35 and −0.32 GPa, which is a bulk modulus of 16.9 GPa. Each 1% of volume changes a by 0.37% and c by 0.26%.", "The integral of the spin density's size, which is 0.22 μB per atom, changes by +0.33% when squeezed and by −0.35% when stretched, so d ln m/d ln V is −0.17. The net moment changes by +0.009 and −0.011 μB per formula unit.", "The remaining notes are on the crystal's structure and ground state.", "The magnetic order is undecided, since no order with opposed spins was tried. DFT often gives a metal weak moments that the real one lacks, so this one's may not be real."]}, "run_times": {"this_property": ["r²SCAN relaxation in a fixed cell, 5 runs (8 atoms, 320 k-points, spin-polarised): from 55 s (2 steps) to 92 s (1 step) on 16 vCPUs, summing to 5.6 min."]}}